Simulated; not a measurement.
{"formula": "Mg6MnCrO8", "space_group": "P4/mmm", "property": "phonon spectrum", "method": {"name": "harmonic phonons by finite displacements in r²SCAN+U", "program": "Our DFT code for the forces and phonopy 4.13 for the interpolation, with our own scripts for the force constants and sums", "known_error": "In our tests of r²SCAN, 11 of 136 crystals with a measured structure had an imaginary mode, and in 7 crystals whose lowest mode was at 20i to 73i cm⁻¹, VASP's lay within 9 cm⁻¹ of it."}, "notes": ["The force constants are from frozen waves at 6 distinct wavevectors, on a superlattice that is at least 8 Å across.", "The electrons are smeared by 0.15 eV, which weakens any anomaly that comes from the Fermi surface.", "The zone's boundary is listed only where a wave doubles the cell.", "r²SCAN can invent an imaginary mode in a magnetic metal: in our test it gave a stable ferromagnet (hcp Co) a large one, in two programs.", "The k-points can move a metal's low modes far: in our tests a denser mesh raised one by half in one metal, and made a large imaginary one real in another.", "The dispersion's lines are in the reciprocal axes of the conventional cell, and run from Γ up to the wave that doubles the primitive cell. A point with * is interpolated, which is least sure for the lowest branches, and can make a real mode imaginary. On a superlattice under 10 Å across, a low mode with * can be off by half or more, as one was in our test of HfVGe.", "A negative frequency is an imaginary one.", "The remaining notes are on the crystal's structure and ground state.", "r²SCAN+U can choose the wrong magnetic order, or give one to a crystal that really has none."], "caution": "Some of these results are doubtful; see the notes after them.", "values": {"has_imaginary_modes": null, "most_imaginary_frequency_cm-1": null, "most_imaginary_at": null, "highest_frequency_cm-1": null, "optical_frequencies_at_gamma_cm-1": null, "frequencies_at_zone_boundary_cm-1": null, "dispersion_cm-1": null, "density_of_states": null, "mean_frequency_cm-1": null, "zero_point_energy_meV_per_atom": null, "vibrational_entropy_J_per_K_mol_atoms": null, "isochoric_heat_capacity_J_per_K_mol_atoms": null}, "structure": {"cell": {"a": 4.295, "c": 8.453}, "sites": [["Mg", "1a", 0, 0, 0], ["Mg", "1b", 0, 0, 0.5], ["Mg", "4i", 0, 0.5, 0.2525], ["Mn", "1c", 0.5, 0.5, 0], ["Cr", "1d", 0.5, 0.5, 0.5], ["O", "2e", 0, 0.5, 0.5], ["O", "2f", 0, 0.5, 0], ["O", "2g", 0, 0, 0.2497], ["O", "2h", 0.5, 0.5, 0.2547]], "relaxed_in": "r²SCAN+U (U = 1.7 eV on Mn and 1 eV on Cr)", "starting_structure": "a calculated one from the Materials Project"}, "ground_state": {"method": "r²SCAN+U", "program": "our DFT code", "energy_above_hull_meV_per_atom": 98, "magnetic_order": "ferromagnetic"}, "notes_on_the_results": {"notes": ["The imaginary modes weren't calculated again with more k-points, although too few can make one where the bands are steep.", "There are imaginary modes at 4 of the 6 wavevectors that were calculated. The lowest calculated mode is 1880i cm⁻¹ at M. It has 96% of its kinetic energy on O, and moves the atoms mostly perpendicular to c. O moves furthest. So the crystal, as calculated, would distort at 0 K. But the noise in the force constants is put at 19.11 eV/Å², far above the usual. With a Hubbard U that can mean that the slightest shifts rearrange the electrons, so that the forces aren't proportional to them. The size of that frequency then means little.", "The sums over the modes don't count as values, since they need every mode to be real. With every imaginary mode, which is 2.0% of all, taken as a real one of the same size, the sums over the zone give a mean frequency of 372 cm⁻¹, a zero-point energy of 69.2 meV per atom, and at 298 K an entropy of 15.5 and a heat capacity of 19.1 J/(K·mol of atoms).", "With a Hubbard U, so large an imaginary mode, beside unusually noisy force constants, probably means that the electrons' calculated state is itself unstable, or nearly so, to an order of charges or orbitals that its cell or symmetry leaves out. It then doesn't show that the real crystal distorts. So none of its frequencies counts as a value.", "It's calculated as a metal, without LO–TO splitting, so if the real crystal has a gap, the top of each band of modes may be too low.", "The forces are those of its calculated ferromagnetic order at 0 K.", "The remaining notes are on the crystal's structure and ground state.", "Another structure of this formula, one from the Materials Project in space group P4/mmm too but with its atoms arranged differently, lies 6 meV per atom below the crystal.", "The lowest calculated mixture of competing phases rests on the fitted energy of Mn, with which that metal's compounds are usually off by 0.1 eV for each of its atoms, and seldom by over 0.3. Alloys and other metal-rich compounds of Mn are left out in r²SCAN+U, and one of them might lower the mixture.", "The Cr ions lie on a symmetry axis and, by a rough count from the net moment, may have their d level partly filled, and no run started from a Jahn–Teller distortion that alternates from ion to ion. So r²SCAN+U could have missed a gap that needs such a distortion, or an order of the orbitals or charges.", "The crystal comes out as a metal with its U, which suits insulators: a U favours moments, and an order of charges or orbitals that would open a gap can be missed."]}, "run_times": {"this_property": ["Our DFT code, r²SCAN+U single point (16 atoms, 288 k-points, spin-polarised): 44 s on 4 vCPUs (Intel Xeon).", "Our DFT code, r²SCAN+U single point, 48 runs (spin-polarised): from 15 s (16 atoms, 288 k-points) to 8.1 min (32 atoms, 144 k-points) on 16 vCPUs, summing to 82 min.", "phonopy, phonon spectrum and thermal properties from given force constants (16 atoms): 2 s on 4 vCPUs (AMD EPYC).", "phonopy, phonon density of states from given force constants (16 atoms): 2 s on 4 vCPUs (AMD EPYC).", "phonopy, phonon dispersion from given force constants (16 atoms): 2 s on 4 vCPUs (AMD EPYC).", "Together these used 22 vCPU-hours."]}}